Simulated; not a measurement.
{"formula": "C13H12Cl2O5", "space_group": "P2_1", "property": "effective masses", "method": {"name": "r²SCAN+rVV10 without spin–orbit coupling or phonons, as the bare bands' conductivity masses, averaged over each edge's carriers at 300 K", "program": "The DFT code and BoltzTraP2 26.3.1"}, "notes": ["A carrier's mass is the harmonic mean over directions.", "The distance to the next band is the least at one k-point, among the states within 0.1 eV of the edge.", "A density-of-states mass gives the effective density of states at 300 K, and can lie under the conductivity mass where a band isn't parabolic.", "Values are capped at 50 mₑ. A heavier mass is only rough, and the interpolation's noise can make it far too light.", "Coordinates of k are in the reciprocal axes of the conventional cell.", "The remaining notes are on the crystal's structure and ground state.", "In a crystal of molecules, the gap in r²SCAN+rVV10 was typically 35 to 45% narrower than by G₀W₀ in our tests."], "values": {"electron_mass_mₑ": 4.8, "electron_masses_by_direction_mₑ": {"at 5° from c": 2.8, "along b": 4.6, "at 5° from the normal to the bc plane": 24}, "electron_density_of_states_mass_mₑ": 4.2, "effective_density_of_conduction_states_at_300_K_per_cm3": 2.1e+20, "conduction_bottom_at": "zone-boundary point k = (0.5, 0, −0.5)", "distance_to_the_next_conduction_band_eV": 0.26, "hole_mass_mₑ": 18, "hole_masses_by_direction_mₑ": {"along b": 6.5, "along [101]": "over 50", "at 5° from [10−1]": "over 50"}, "hole_density_of_states_mass_mₑ": 11, "effective_density_of_valence_states_at_300_K_per_cm3": 9.7e+20, "valence_top_at": "zone-boundary point k = (0.5, 0, −0.5)", "distance_to_the_next_valence_band_eV": 0.04}, "structure": {"cell": {"a": 9.368, "b": 6.53, "c": 10.441, "beta": 100.68}, "sites": [["C", "2a", 0.0169, 0, 0.3338], ["C", "2a", 0.1069, 0.4897, 0.7843], ["C", "2a", 0.1654, 0.9927, 0.2949], ["C", "2a", 0.2913, 0.986, 0.5338], ["C", "2a", 0.2911, 0.9903, 0.405], ["C", "2a", 0.304, 0.4864, 0.2055], ["C", "2a", 0.3089, 0.494, 0.3383], ["C", "2a", 0.4254, 0.9854, 0.6255], ["C", "2a", 0.4307, 0.9785, 0.7597], ["C", "2a", 0.4547, 0.9705, 0.0309], ["C", "2a", 0.4344, 0.4786, 0.1571], ["C", "2a", 0.4447, 0.4919, 0.4251], ["C", "2a", 0.4493, 0.4941, 0.5623], ["H", "2a", 0.0029, 0.8663, 0.3937], ["H", "2a", 0.0462, 0.2906, 0.3759], ["H", "2a", 0.1719, 0.8567, 0.2347], ["H", "2a", 0.1781, 0.1244, 0.2328], ["H", "2a", 0.2113, 0.507, 0.7549], ["H", "2a", 0.1892, 0.9834, 0.568], ["H", "2a", 0.2126, 0.5136, 0.4813], ["H", "2a", 0.2009, 0.4881, 0.1383], ["H", "2a", 0.3304, 0.9734, 0.7968], ["H", "2a", 0.389, 0.8353, 1], ["H", "2a", 0.3903, 0.1085, 0.0045], ["H", "2a", 0.4944, 0.9663, 0.1356], ["O", "2a", -0.0043, 0.1758, 0.407], ["O", "2a", 0.1839, 0.5052, 0.3846], ["O", "2a", 0.3422, 0.4965, 0.6154], ["O", "2a", 0.4183, 0.9931, 0.3573], ["O", "2a", 0.4175, 0.4727, 0.0267], ["Cl", "2a", 0.0932, 0.6952, 0.8955], ["Cl", "2a", 0.1074, 0.2466, 0.8624]], "relaxed_in": "r²SCAN+rVV10", "starting_structure": "a measured one from the Crystallography Open Database"}, "ground_state": {"method": "r²SCAN+rVV10", "program": "dft", "energy_above_hull_meV_per_atom": 246, "magnetic_order": "none"}, "notes_on_the_results": {"notes": ["Holes, whose edge lies at the zone-boundary point k = (0.5, 0, −0.5): 6.50 mₑ along b, 100 along [101] and 1700 at 5° from [10−1], with a harmonic mean of 18.3. Their density-of-states mass, with all bands and valleys, is 11.4 mₑ. At the edge's own wavevector, the next band lies 0.20 eV lower. Among the states within 0.1 eV of the edge, that vertical distance falls to about 0.04 eV.", "The remaining notes are on the crystal's structure and ground state.", "Its volume ends 6% smaller than in the measured structure from which it began. The calculation leaves out thermal and zero-point expansion."], "on_the_method": {"known_error": "We have no test on crystals of molecules or on bands as narrow as its electrons' and holes', whose masses depend strongly on the functional, and whose real carriers often hop as small polarons."}}, "run_times": {"this_property": ["r²SCAN+rVV10 single point with band energies, 6 runs (64 atoms, 18 k-points): from 22 s (bands at 1 k-point) to 3.5 min (bands at 320 k-points) on 16 vCPUs (Intel Xeon), summing to 12 min.", "BoltzTraP2, band interpolation and Boltzmann transport (64 atoms, 6 bands, 241 irreducible k-points): 4 s on 4 vCPUs (Intel Xeon).", "Together these used 3.2 vCPU-hours."]}}